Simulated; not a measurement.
{"material": "amorphous Zr₀.₈Ba₀.₂O₁.₁N₀.₄₇ on GaN", "family": "amorphous insulators on GaN and silicon carbide", "design": {"channel": "GaN", "host": "Zr", "guest": "Ba", "share": 0.2, "nitrogen": 0.3}, "what": "one cell of amorphous Zr₀.₈Ba₀.₂O₁.₁N₀.₄₇", "formula": "Ba8Zr31N18O43", "method": "Quenched from the melt with the learned potential PET-MAD, which also gave the vibrations, and relaxed with its cell in r²SCAN (our DFT code). The gap with vibrations is from one snapshot, so its difference from the gap at rest is noisy. A gap is at Γ. It passes over one filled level for every 20 anions, and up to as many empty ones that are spread over fewer than ten atoms. The optical permittivity is from r²SCAN in VASP.", "check_against_measurements": {"summary": "Barriers for holes were compared with 18 photoemission values from three groups, mostly of simple oxides on GaN. A change of insulator within one group's values was 0.63 eV off, against 1.03 eV for predicting no change, but among the metal oxides alone it was hardly better than predicting no change. Barriers for electrons failed the same check (1.6 eV off, no better than no change), and oxynitrides, the interface's own dipole and the other properties are unchecked.", "properties": {"barrier for holes": {"bar": "missed, with an error in a change of 0.63 eV, where 0.5 was allowed and predicting no change gives 1.03", "least_change_taken_as_resolved": "0.65 eV"}}, "failed": {"barrier for electrons": "an error in a change of 1.63 eV, against a bar of 0.50 and 1.60 for predicting no change"}}, "known_limit": "Against 12 measured cases on GaN and SiC, ten of this method's conduction edges were within about 0.8 eV, as often high as low. MgO's was about 3 eV too low, and that of an oxide of Al and Ti 1.5 eV too high. So a change in the barrier for electrons between insulators was no better than predicting none.", "caveats": ["By our own rule, a cell is partly crystallised if its cations' strongest Bragg peak is over half a perfect crystal's. Glassy ones have 0.15 to 0.4 of it, and some lie between.", "The hybrid's gaps of these glasses can miss those of real films by about 2 eV either way. Silica's is 9.9 eV against a measured 8.9 (Afanas'ev and Stesmans, 2000), and MgO's barriers on GaN are 2.3 eV for holes and 0.1 for electrons, against a measured 1.2 and 2.8 (Supardan and colleagues, 2019)."], "quench_ps": 13.8, "partly_crystallised": false, "density_g_cm3": 5.093, "optical_permittivity_zz": 4.699, "gap_ev": {"r2scan": 2.885, "hse06": 3.654, "dielectric_dependent_pbe0": 4.115, "dielectric_dependent_pbe0_with_vibrations": 3.996}, "cations": {"Ba": {"anions_around": 5.875, "median_bond_angstrom": 2.754}, "Zr": {"anions_around": 5.871, "median_bond_angstrom": 2.133}}, "largest_force_left_ev_angstrom": 0.039, "structure_from_learned_potential": {"lattice_angstrom": [[11.632, 0.0, 0.0], [0.0, 11.632, 0.0], [0.0, 0.0, 11.632]], "sites_fractional": [["Zr", 0.9191, 0.6695, 0.8074], ["Zr", 0.3662, 0.8734, 0.7386], ["N", 0.5797, 0.3922, 0.0718], ["Ba", 0.8402, 0.1815, 0.5223], ["Ba", 0.2533, 0.6767, 0.9857], ["O", 0.8114, 0.5206, 0.8491], ["Zr", 0.9199, 0.3887, 0.8974], ["Ba", 0.21, 0.0929, 0.2227], ["N", 0.9507, 0.8251, 0.7206], ["O", 0.1915, 0.205, 0.8189], ["Zr", 0.022, 0.1916, 0.7658], ["N", 0.328, 0.2941, 0.6281], ["Zr", 0.9672, 0.0612, 0.0216], ["Zr", 0.155, 0.7417, 0.327], ["N", 0.1725, 0.2785, 0.3882], ["O", 0.4052, 0.4876, 0.1978], ["N", 0.5577, 0.0412, 0.4458], ["Zr", 0.3981, 0.4375, 0.5446], ["O", 0.0916, 0.3251, 0.6405], ["O", 0.3999, 0.9806, 0.2777], ["Zr", 0.5806, 0.7145, 0.5461], ["Zr", 0.4548, 0.1843, 0.5475], ["Zr", 0.8286, 0.9329, 0.8059], ["N", 0.8026, 0.8007, 0.282], ["O", 0.7312, 0.6332, 0.4724], ["O", 0.5848, 0.5824, 0.9102], ["N", 0.4601, 0.3176, 0.4255], ["O", 0.2307, 0.5121, 0.6399], ["Zr", 0.3917, 0.9308, 0.4474], ["O", 0.2487, 0.3372, 0.1364], ["Zr", 0.625, 0.7546, 0.8674], ["N", 0.3152, 0.7552, 0.4003], ["Ba", 0.8924, 0.3206, 0.2409], ["O", 0.5491, 0.5496, 0.3664], ["Ba", 0.7468, 0.462, 0.6342], ["Zr", 0.2602, 0.6749, 0.5562], ["Zr", 0.6967, 0.6519, 0.3002], ["Zr", 0.188, 0.1989, 0.5422], ["O", 0.9527, 0.5712, 0.6523], ["Zr", 0.0927, 0.9308, 0.7087], ["O", 0.3956, 0.2124, 0.9614], ["O", 0.5785, 0.8566, 0.0009], ["Zr", 0.5766, 0.3902, 0.2612], ["Zr", 0.3031, 0.3593, 0.3006], ["Zr", 0.4686, 0.5551, 0.7846], ["Zr", 0.3967, 0.3624, 0.0425], ["O", 0.0404, 0.6537, 0.9155], ["O", 0.4221, 0.7312, 0.8239], ["O", 0.8256, 0.0122, 0.392], ["N", 0.3515, 0.4619, 0.8811], ["N", 0.7951, 0.7713, 0.902], ["O", 0.5609, 0.7686, 0.3488], ["O", 0.942, 0.225, 0.9537], ["N", 0.6297, 0.9822, 0.195], ["N", 0.6747, 0.2512, 0.3019], ["O", 0.6981, 0.8516, 0.5293], ["O", 0.3089, 0.5141, 0.4038], ["Zr", 0.4676, 0.8948, 0.1373], ["Ba", 0.9489, 0.6635, 0.1096], ["O", 0.4265, 0.621, 0.5966], ["N", 0.0787, 0.8924, 0.3338], ["Zr", 0.7468, 0.8721, 0.0813], ["O", 0.8632, 0.4453, 0.055], ["N", 0.0606, 0.0882, 0.625], ["N", 0.3172, 0.0738, 0.5099], ["O", 0.5843, 0.1533, 0.6601], ["Zr", 0.9345, 0.9517, 0.2661], ["O", 0.8785, 0.2954, 0.7446], ["O", 0.4407, 0.2529, 0.2119], ["O", 0.6309, 0.6679, 0.7028], ["O", 0.6983, 0.6799, 0.1118], ["O", 0.6404, 0.9087, 0.7807], ["O", 0.9228, 0.4034, 0.4671], ["O", 0.0802, 0.4099, 0.8528], ["O", 0.4138, 0.0274, 0.7992], ["O", 0.1031, 0.6357, 0.4647], ["O", 0.1388, 0.069, 0.0178], ["O", 0.5255, 0.4378, 0.6707], ["Zr", 0.6963, 0.5131, 0.0376], ["Zr", 0.2328, 0.3759, 0.7704], ["O", 0.361, 0.9811, 0.043], ["N", 0.2248, 0.8236, 0.6327], ["O", 0.9709, 0.1108, 0.1938], ["N", 0.9228, 0.8997, 0.0961], ["Zr", 0.4122, 0.6334, 0.2972], ["O", 0.7824, 0.0144, 0.9609], ["Zr", 0.0478, 0.4724, 0.55], ["Zr", 0.6842, 0.9167, 0.3577], ["Zr", 0.6206, 0.984, 0.6215], ["Ba", 0.9082, 0.7679, 0.5081], ["N", 0.4783, 0.8623, 0.5952], ["O", 0.7884, 0.0284, 0.6669], ["O", 0.4062, 0.7349, 0.1549], ["O", 0.2154, 0.9307, 0.8339], ["Ba", 0.5926, 0.1308, 0.8924], ["O", 0.7272, 0.4935, 0.2315], ["O", 0.1526, 0.6627, 0.1808], ["Zr", 0.284, 0.0791, 0.9165], ["Zr", 0.5522, 0.1332, 0.2846], ["O", 0.9848, 0.0271, 0.8367]]}, "structure_after_r2scan": {"lattice_angstrom": [[11.995, -0.155, 0.245], [-0.155, 11.365, 0.045], [0.245, 0.045, 11.647]], "sites_fractional": [["Zr", 0.8955, 0.6682, 0.8084], ["Zr", 0.3655, 0.8753, 0.7387], ["N", 0.5769, 0.3939, 0.0596], ["Ba", 0.9097, 0.1689, 0.5165], ["Ba", 0.2606, 0.662, 0.9939], ["O", 0.7906, 0.5084, 0.8528], ["Zr", 0.9286, 0.4082, 0.8994], ["Ba", 0.2052, 0.0769, 0.2193], ["N", 0.9516, 0.825, 0.7273], ["O", 0.2092, 0.2011, 0.8032], ["Zr", 0.0363, 0.2055, 0.7776], ["N", 0.3393, 0.3111, 0.6152], ["Zr", 0.9677, 0.0665, 0.0207], ["Zr", 0.1526, 0.7326, 0.3323], ["N", 0.1915, 0.2448, 0.382], ["O", 0.4166, 0.4927, 0.1996], ["N", 0.5568, 0.0443, 0.4505], ["Zr", 0.4319, 0.4398, 0.5199], ["O", 0.1027, 0.3189, 0.6306], ["O", 0.3978, 0.9856, 0.2854], ["Zr", 0.5811, 0.7147, 0.5483], ["Zr", 0.4636, 0.184, 0.5608], ["Zr", 0.8316, 0.9423, 0.8054], ["N", 0.7903, 0.8078, 0.2764], ["O", 0.7262, 0.6316, 0.4671], ["O", 0.5789, 0.5911, 0.9096], ["N", 0.4788, 0.3011, 0.4167], ["O", 0.198, 0.5276, 0.6609], ["Zr", 0.3981, 0.9284, 0.4581], ["O", 0.2505, 0.359, 0.1345], ["Zr", 0.6152, 0.7675, 0.8673], ["N", 0.3093, 0.7557, 0.4001], ["Ba", 0.8679, 0.3111, 0.2284], ["O", 0.5404, 0.5454, 0.3801], ["Ba", 0.7487, 0.4383, 0.6325], ["Zr", 0.2575, 0.6681, 0.5625], ["Zr", 0.6893, 0.655, 0.3006], ["Zr", 0.206, 0.1923, 0.5467], ["O", 0.9291, 0.5729, 0.6568], ["Zr", 0.0985, 0.9276, 0.7158], ["O", 0.3927, 0.2158, 0.9612], ["O", 0.5747, 0.8702, 0.0019], ["Zr", 0.5733, 0.3918, 0.2492], ["Zr", 0.3013, 0.3543, 0.2949], ["Zr", 0.477, 0.5581, 0.7786], ["Zr", 0.4, 0.3677, 0.0385], ["O", 0.9992, 0.5992, 0.912], ["O", 0.4232, 0.735, 0.8264], ["O", 0.8206, 0.0259, 0.378], ["N", 0.3551, 0.465, 0.875], ["N", 0.7817, 0.7767, 0.9001], ["O", 0.555, 0.7676, 0.3511], ["O", 0.9457, 0.2356, 0.9577], ["N", 0.6201, 0.9834, 0.1952], ["N", 0.6633, 0.2463, 0.2623], ["O", 0.6973, 0.8549, 0.5215], ["O", 0.3135, 0.507, 0.4078], ["Zr", 0.4621, 0.9013, 0.1394], ["Ba", 0.9477, 0.6605, 0.1175], ["O", 0.4211, 0.6196, 0.5994], ["N", 0.0584, 0.8734, 0.3379], ["Zr", 0.7415, 0.8722, 0.0813], ["O", 0.8558, 0.4494, 0.0548], ["N", 0.0758, 0.0833, 0.63], ["N", 0.3317, 0.065, 0.5409], ["O", 0.5913, 0.1588, 0.6659], ["Zr", 0.9285, 0.9454, 0.2622], ["O", 0.9011, 0.3075, 0.7452], ["O", 0.4275, 0.2531, 0.2068], ["O", 0.6288, 0.6746, 0.7031], ["O", 0.6935, 0.6848, 0.1084], ["O", 0.647, 0.9244, 0.7821], ["O", 0.9315, 0.4004, 0.4731], ["O", 0.0898, 0.3842, 0.8471], ["O", 0.415, 0.0279, 0.8045], ["O", 0.1008, 0.6274, 0.4722], ["O", 0.136, 0.0762, 0.0135], ["O", 0.5376, 0.4441, 0.6589], ["Zr", 0.6944, 0.5183, 0.0233], ["Zr", 0.2419, 0.3823, 0.7619], ["O", 0.356, 0.9858, 0.0491], ["N", 0.2292, 0.821, 0.6369], ["O", 0.9739, 0.1082, 0.1937], ["N", 0.9171, 0.8972, 0.0911], ["Zr", 0.4141, 0.6387, 0.3026], ["O", 0.7863, 0.0211, 0.9619], ["Zr", 0.0398, 0.4754, 0.5695], ["Zr", 0.6805, 0.9298, 0.3537], ["Zr", 0.6345, 0.9921, 0.621], ["Ba", 0.8989, 0.7694, 0.5123], ["N", 0.4861, 0.8624, 0.6], ["O", 0.7998, 0.0285, 0.6559], ["O", 0.3997, 0.7367, 0.1569], ["O", 0.2167, 0.9261, 0.8396], ["Ba", 0.5874, 0.123, 0.9106], ["O", 0.7175, 0.4959, 0.2284], ["O", 0.1451, 0.6561, 0.1842], ["Zr", 0.2836, 0.0813, 0.9156], ["Zr", 0.5345, 0.1377, 0.2897], ["O", 0.9877, 0.0324, 0.8387]]}, "run_times": ["r²SCAN and HSE06 on the channel's crystal in our DFT code (4 atoms): 11 s on 16 vCPUs (Intel Xeon).", "melt, quench and vibrations of the glass with PET-MAD, 6 runs (100 atoms): 878 to 2,036 s each on 4 vCPUs (AMD EPYC, Intel Xeon).", "r²SCAN relaxation of the glass in our DFT code, 6 runs (100 atoms): 251 to 513 s each on 16 vCPUs (AMD EPYC, Intel Xeon).", "levels of the glass in our DFT code, once with HSE06 and twice with dielectric-dependent PBE0, 6 runs (100 atoms): 338 to 525 s each on 16 vCPUs (AMD EPYC, Intel Xeon).", "melt and quench of the insulator on the channel with PET-MAD, 10 runs (281 atoms): 863 to 5,090 s each on 16 vCPUs (AMD EPYC, Intel Xeon).", "r²SCAN relaxation of the stack in our DFT code, 10 runs (371 atoms): 368 to 1,240 s each on 16 vCPUs (AMD EPYC, Intel Xeon)."]}